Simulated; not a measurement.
{"series": "Wet etching of Ge(GeH₃)₂(OH)–GeH₃, with 3 further water molecules", "what_changes": "the etchant", "about": "These values are gathered from the members' own records, and the series may have further members that aren't given here. A pair of members is compared in the methods that have both. The methods disagree on it if two put it in opposite orders, each by more than any stated margin, and it's otherwise too close to tell if one is within that margin. Signs are counted likewise. A percentage is null where the mean size is within the margin. Agreement between methods doesn't show that they're right.", "quantities": [{"quantity": "the free-energy barrier at 25 °C, in kJ/mol, as the largest rise from the separate reactants, their complex or an intermediate", "methods_and_checks": ["Each cluster is a free molecule, whose name gives the bond that breaks after a dash, or as atoms 1 and 2 of its SMILES, and one step's rate isn't a film's etch rate. The functionals' values are def2-TZVPD single points by PySCF 2.15.1, in SMD water unless another continuum is named, on B3LYP-D4's structures, which a learned potential proposed, and with B3LYP-D4's vibrations. Any CCSD(T) is Psi4 1.11's DLPNO, with MP2's correction to the basis limit and ωB97M-V's solvation. The separate reactants are the cluster alone, and the etchant with its waters, each at 1 mol/L but for water, which is pure. Every method's barrier is along the path whose top is the lowest found by ωB97M-V, though it may start from a minimum beside that path, and every method's highest free energy is on that same path, which needn't be the lowest by the other methods. These calculations missed their check against measurements. ωB97M-V's barriers are 13 kJ/mol (17%) off on average for molecules in water, and order 49 of 53 clearly different pairs rightly, but its differences are about as far off as the measured ones are large. Against films' etch rates it's 27 kJ/mol (30%) off for Si, Ge and their compounds, and 44 (54%) too low for metals' oxides. It orders only 24 of 35 clear pairs of films rightly, and wrongly makes nitride faster than silica in dilute HF, and Ge slower than Si in H₂O₂.", {"for": ["OH⁻", "H₃O⁺ (hydrolysis)", "water, helped by H₃PO₄", "water, helped by NH₃", "OH⁻ with N(CH₃)₄⁺"], "about": "Water's own path also runs in such a bath, so a barrier above water's doesn't mean that this etchant slows the step."}, {"for": ["H₃O⁺ (hydrolysis)"], "about": "H₃O⁺ has to stay beside the bond, and one of its own few waters attacks, so its barrier is probably higher than in a bath. "}, {"for": ["HF with H₃O⁺", "F⁻ with NH₄⁺", "HF₂⁻ with NH₄⁺", "OH⁻ with N(CH₃)₄⁺", "H₂O₂ with HF, as an oxidant", "H₂O₂ with F⁻, as an oxidant", "H₂O₂ with NH₃, as an oxidant", "H₂O₂ with HCl, as an oxidant", "peracetic acid with HF, as an oxidant", "H₂SO₅, as an oxidant"], "about": "The etchant's parts start together, and the cost of bringing them together from a dilute bath is left out."}, {"for": ["H₂O₂, as an oxidant", "HO₂⁻, as an oxidant", "peracetic acid, as an oxidant", "H₂O₂ with HF, as an oxidant", "H₂O₂ with F⁻, as an oxidant", "H₂O₂ with NH₃, as an oxidant", "H₂O₂ with HCl, as an oxidant", "peracetic acid with HF, as an oxidant", "H₂SO₅, as an oxidant"], "about": "In our oxidations by peroxides, ωB97M-V is on average 14 kJ/mol (about 12% of the barrier) above CCSD(T) at 100 highest saddles whose O–O is over 1.7 Å, by up to 49, but on average level with it at 292 shorter ones. So a barrier with a long O–O is probably too high, and its choice between two mechanisms with unlike O–O lengths is unreliable."}, {"for": ["H₂O₂, as an oxidant", "HO₂⁻, as an oxidant", "peracetic acid, as an oxidant", "H₂O₂ with HF, as an oxidant", "H₂O₂ with F⁻, as an oxidant", "H₂O₂ with NH₃, as an oxidant", "H₂O₂ with HCl, as an oxidant", "peracetic acid with HF, as an oxidant", "H₂SO₅, as an oxidant", "ClO⁻, as an oxidant"], "about": "The products' complex is the lowest oxidised form that was found, which may lie further steps beyond the last saddle."}, {"for": ["ClO⁻, as an oxidant"], "about": "The search sought only the transfer of the oxidant's O, and not of its Cl, which may be much faster."}], "members": [{"member": "water", "note": "Direct. Its record lists a doubt.", "ωB97M-V": 142.4, "PBE0-D3(BJ)": 145.5, "r²SCAN-D4": 141.9, "LC-ωPBE-D3(BJ)": 160.1, "ωB97M-V in C-PCM": 156.5}, {"member": "OH⁻", "note": "Associative.", "ωB97M-V": 84.7, "PBE0-D3(BJ)": 83.1, "r²SCAN-D4": 69.0, "LC-ωPBE-D3(BJ)": 94.0, "ωB97M-V in C-PCM": 75.9}, {"member": "H₃O⁺ (hydrolysis)", "note": "Direct.", "ωB97M-V": 163.7, "PBE0-D3(BJ)": 164.6, "r²SCAN-D4": 162.1, "LC-ωPBE-D3(BJ)": 179.9, "ωB97M-V in C-PCM": 184.7}, {"member": "HF", "note": "Direct.", "ωB97M-V": 135.7, "PBE0-D3(BJ)": 137.6, "r²SCAN-D4": 130.8, "LC-ωPBE-D3(BJ)": 154.5, "ωB97M-V in C-PCM": 152.6}, {"member": "F⁻", "note": "Direct.", "ωB97M-V": 129.8, "PBE0-D3(BJ)": 129.1, "r²SCAN-D4": 113.9, "LC-ωPBE-D3(BJ)": 143.0, "ωB97M-V in C-PCM": 123.1}, {"member": "HF₂⁻", "note": "Direct.", "ωB97M-V": 145.1, "PBE0-D3(BJ)": 139.7, "r²SCAN-D4": 122.6, "LC-ωPBE-D3(BJ)": 157.1, "ωB97M-V in C-PCM": 138.2}, {"member": "HF with H₃O⁺", "note": "Associative. Its zero leaves out the coming together of HF and H₃O⁺ from a dilute bath, whose free energy is +21 kJ/mol by ωB97M-V at 1 mol/L, from three waters round each. Its record lists a doubt.", "ωB97M-V": 147.0, "PBE0-D3(BJ)": 150.4, "r²SCAN-D4": 150.4, "LC-ωPBE-D3(BJ)": 167.5, "ωB97M-V in C-PCM": 169.9}, {"member": "F⁻ with NH₄⁺", "note": "Direct. Its zero leaves out the coming together of F⁻ and NH₄⁺ from a dilute bath, whose free energy is −6 kJ/mol by ωB97M-V at 1 mol/L, from three waters round each.", "ωB97M-V": 142.7, "PBE0-D3(BJ)": 136.5, "r²SCAN-D4": 129.7, "LC-ωPBE-D3(BJ)": 155.4, "ωB97M-V in C-PCM": 134.9}, {"member": "HF₂⁻ with NH₄⁺", "note": "Direct. Its zero leaves out the coming together of HF₂⁻ and NH₄⁺ from a dilute bath, whose free energy is +11 kJ/mol by ωB97M-V at 1 mol/L, from three waters round each.", "ωB97M-V": 128.1, "PBE0-D3(BJ)": 130.2, "r²SCAN-D4": 126.1, "LC-ωPBE-D3(BJ)": 147.1, "ωB97M-V in C-PCM": 140.8}, {"member": "water, helped by H₃PO₄", "note": "Direct.", "ωB97M-V": 144.3, "PBE0-D3(BJ)": 141.3, "r²SCAN-D4": 140.1, "LC-ωPBE-D3(BJ)": 155.4, "ωB97M-V in C-PCM": 163.1}, {"member": "water, helped by NH₃", "note": "Associative.", "ωB97M-V": 118.0, "PBE0-D3(BJ)": 108.9, "r²SCAN-D4": 94.4, "LC-ωPBE-D3(BJ)": 119.8, "ωB97M-V in C-PCM": 119.2}, {"member": "OH⁻ with N(CH₃)₄⁺", "note": "Direct. Its zero leaves out the coming together of C₄H₁₂N⁺ and OH⁻ from a dilute bath, whose free energy is +6 kJ/mol by ωB97M-V at 1 mol/L, from three waters round each.", "ωB97M-V": 73.4, "PBE0-D3(BJ)": 76.3, "r²SCAN-D4": 77.2, "LC-ωPBE-D3(BJ)": 82.1, "ωB97M-V in C-PCM": 76.4}, {"member": "NH₂O⁻", "note": "Associative.", "ωB97M-V": 87.0, "PBE0-D3(BJ)": 87.1, "r²SCAN-D4": 71.8, "LC-ωPBE-D3(BJ)": 97.8, "ωB97M-V in C-PCM": 76.3}, {"member": "H₂O₂, as an oxidant", "note": "Oxidation in one step. Its record lists a doubt.", "ωB97M-V": 151.2, "PBE0-D3(BJ)": 143.2, "LC-ωPBE-D3(BJ)": 174.7, "ωB97M-V in C-PCM": 156.7}, {"member": "HO₂⁻, as an oxidant", "note": "Oxidation in one step.", "ωB97M-V": 93.6, "PBE0-D3(BJ)": 82.2, "r²SCAN-D4": 49.2, "LC-ωPBE-D3(BJ)": 121.4, "ωB97M-V in C-PCM": 78.9}, {"member": "peracetic acid, as an oxidant", "note": "Oxidation in one step. Its record lists a doubt.", "ωB97M-V": 119.4, "PBE0-D3(BJ)": 107.1, "r²SCAN-D4": 79.6, "LC-ωPBE-D3(BJ)": 140.2, "ωB97M-V in C-PCM": 123.7}, {"member": "H₂O₂ with HF, as an oxidant", "note": "Oxidation in several steps. Its zero leaves out the coming together of HF and H₂O₂ from a dilute bath, whose free energy is +10 kJ/mol by ωB97M-V at 1 mol/L, from three waters round each.", "ωB97M-V": 137.1, "PBE0-D3(BJ)": 128.3, "LC-ωPBE-D3(BJ)": 157.0, "ωB97M-V in C-PCM": 148.8}, {"member": "H₂O₂ with F⁻, as an oxidant", "note": "Oxidation in several steps. Its zero leaves out the coming together of F⁻ and H₂O₂ from a dilute bath, whose free energy is −6 kJ/mol by ωB97M-V at 1 mol/L, from three waters round each.", "ωB97M-V": 146.0, "PBE0-D3(BJ)": 128.0, "r²SCAN-D4": 97.8, "LC-ωPBE-D3(BJ)": 171.4, "ωB97M-V in C-PCM": 126.0}, {"member": "H₂O₂ with NH₃, as an oxidant", "note": "Oxidation in several steps. Its zero leaves out the coming together of NH₃ and H₂O₂ from a dilute bath, whose free energy is +3 kJ/mol by ωB97M-V at 1 mol/L, from three waters round each.", "ωB97M-V": 108.3, "PBE0-D3(BJ)": 95.0, "r²SCAN-D4": 65.5, "LC-ωPBE-D3(BJ)": 129.0, "ωB97M-V in C-PCM": 110.6}, {"member": "H₂O₂ with HCl, as an oxidant", "note": "Oxidation in one step. Its zero leaves out the coming together of Cl⁻, H₃O⁺ and H₂O₂ from a dilute bath, whose free energy is +42 kJ/mol by ωB97M-V at 1 mol/L, from three waters round each. Its record lists a doubt.", "ωB97M-V": 128.2, "PBE0-D3(BJ)": 128.8, "LC-ωPBE-D3(BJ)": 144.0, "ωB97M-V in C-PCM": 127.5}, {"member": "peracetic acid with HF, as an oxidant", "note": "Oxidation in several steps. Its zero leaves out the coming together of C₂H₄O₃ and HF from a dilute bath, whose free energy is +7 kJ/mol by ωB97M-V at 1 mol/L, from three waters round each.", "ωB97M-V": 100.9, "PBE0-D3(BJ)": 90.2, "r²SCAN-D4": 62.8, "LC-ωPBE-D3(BJ)": 123.0, "ωB97M-V in C-PCM": 117.1}, {"member": "H₂SO₅, as an oxidant", "note": "Oxidation in one step. Its zero leaves out the coming together of HSO₅⁻ and H₃O⁺ from a dilute bath, whose free energy is +20 kJ/mol by ωB97M-V at 1 mol/L, from three waters round each. Its record lists a doubt.", "ωB97M-V": 107.7, "PBE0-D3(BJ)": 84.5, "r²SCAN-D4": 53.7, "LC-ωPBE-D3(BJ)": 129.1, "ωB97M-V in C-PCM": 117.9}, {"member": "ClO⁻, as an oxidant", "note": "Oxidation in one step.", "ωB97M-V": 90.0, "PBE0-D3(BJ)": 81.4, "r²SCAN-D4": 60.6, "LC-ωPBE-D3(BJ)": 113.3, "ωB97M-V in C-PCM": 84.1}]}, {"quantity": "the path's highest free energy above the separate reactants at 25 °C, in kJ/mol", "methods_and_checks": ["Each cluster is a free molecule, whose name gives the bond that breaks after a dash, or as atoms 1 and 2 of its SMILES, and one step's rate isn't a film's etch rate. The functionals' values are def2-TZVPD single points by PySCF 2.15.1, in SMD water unless another continuum is named, on B3LYP-D4's structures, which a learned potential proposed, and with B3LYP-D4's vibrations. Any CCSD(T) is Psi4 1.11's DLPNO, with MP2's correction to the basis limit and ωB97M-V's solvation. The separate reactants are the cluster alone, and the etchant with its waters, each at 1 mol/L but for water, which is pure. Every method's barrier is along the path whose top is the lowest found by ωB97M-V, though it may start from a minimum beside that path, and every method's highest free energy is on that same path, which needn't be the lowest by the other methods. These calculations missed their check against measurements. ωB97M-V's barriers are 13 kJ/mol (17%) off on average for molecules in water, and order 49 of 53 clearly different pairs rightly, but its differences are about as far off as the measured ones are large. Against films' etch rates it's 27 kJ/mol (30%) off for Si, Ge and their compounds, and 44 (54%) too low for metals' oxides. It orders only 24 of 35 clear pairs of films rightly, and wrongly makes nitride faster than silica in dilute HF, and Ge slower than Si in H₂O₂.", {"for": ["OH⁻", "H₃O⁺ (hydrolysis)", "water, helped by H₃PO₄", "water, helped by NH₃", "OH⁻ with N(CH₃)₄⁺"], "about": "Water's own path also runs in such a bath, so a barrier above water's doesn't mean that this etchant slows the step."}, {"for": ["H₃O⁺ (hydrolysis)"], "about": "H₃O⁺ has to stay beside the bond, and one of its own few waters attacks, so its barrier is probably higher than in a bath. "}, {"for": ["HF with H₃O⁺", "F⁻ with NH₄⁺", "HF₂⁻ with NH₄⁺", "OH⁻ with N(CH₃)₄⁺", "H₂O₂ with HF, as an oxidant", "H₂O₂ with F⁻, as an oxidant", "H₂O₂ with NH₃, as an oxidant", "H₂O₂ with HCl, as an oxidant", "peracetic acid with HF, as an oxidant", "H₂SO₅, as an oxidant"], "about": "The etchant's parts start together, and the cost of bringing them together from a dilute bath is left out."}, {"for": ["H₂O₂, as an oxidant", "HO₂⁻, as an oxidant", "peracetic acid, as an oxidant", "H₂O₂ with HF, as an oxidant", "H₂O₂ with F⁻, as an oxidant", "H₂O₂ with NH₃, as an oxidant", "H₂O₂ with HCl, as an oxidant", "peracetic acid with HF, as an oxidant", "H₂SO₅, as an oxidant"], "about": "In our oxidations by peroxides, ωB97M-V is on average 14 kJ/mol (about 12% of the barrier) above CCSD(T) at 100 highest saddles whose O–O is over 1.7 Å, by up to 49, but on average level with it at 292 shorter ones. So a barrier with a long O–O is probably too high, and its choice between two mechanisms with unlike O–O lengths is unreliable."}, {"for": ["H₂O₂, as an oxidant", "HO₂⁻, as an oxidant", "peracetic acid, as an oxidant", "H₂O₂ with HF, as an oxidant", "H₂O₂ with F⁻, as an oxidant", "H₂O₂ with NH₃, as an oxidant", "H₂O₂ with HCl, as an oxidant", "peracetic acid with HF, as an oxidant", "H₂SO₅, as an oxidant", "ClO⁻, as an oxidant"], "about": "The products' complex is the lowest oxidised form that was found, which may lie further steps beyond the last saddle."}, {"for": ["ClO⁻, as an oxidant"], "about": "The search sought only the transfer of the oxidant's O, and not of its Cl, which may be much faster."}], "members": [{"member": "water", "ωB97M-V": 142.4, "PBE0-D3(BJ)": 145.5, "r²SCAN-D4": 141.9, "LC-ωPBE-D3(BJ)": 160.1, "ωB97M-V in C-PCM": 156.5}, {"member": "OH⁻", "ωB97M-V": 84.7, "PBE0-D3(BJ)": 83.1, "r²SCAN-D4": 69.0, "LC-ωPBE-D3(BJ)": 94.0, "ωB97M-V in C-PCM": 75.9}, {"member": "H₃O⁺ (hydrolysis)", "ωB97M-V": 163.7, "PBE0-D3(BJ)": 164.6, "r²SCAN-D4": 162.1, "LC-ωPBE-D3(BJ)": 179.9, "ωB97M-V in C-PCM": 184.7}, {"member": "HF", "ωB97M-V": 135.7, "PBE0-D3(BJ)": 137.6, "r²SCAN-D4": 130.8, "LC-ωPBE-D3(BJ)": 154.5, "ωB97M-V in C-PCM": 152.6}, {"member": "F⁻", "ωB97M-V": 129.8, "PBE0-D3(BJ)": 129.1, "r²SCAN-D4": 113.9, "LC-ωPBE-D3(BJ)": 143.0, "ωB97M-V in C-PCM": 123.1}, {"member": "HF₂⁻", "ωB97M-V": 145.1, "PBE0-D3(BJ)": 139.7, "r²SCAN-D4": 122.6, "LC-ωPBE-D3(BJ)": 157.1, "ωB97M-V in C-PCM": 138.2}, {"member": "HF with H₃O⁺", "ωB97M-V": 145.1, "PBE0-D3(BJ)": 150.4, "r²SCAN-D4": 150.4, "LC-ωPBE-D3(BJ)": 167.5, "ωB97M-V in C-PCM": 169.9}, {"member": "F⁻ with NH₄⁺", "ωB97M-V": 142.7, "PBE0-D3(BJ)": 136.5, "r²SCAN-D4": 129.7, "LC-ωPBE-D3(BJ)": 155.4, "ωB97M-V in C-PCM": 134.9}, {"member": "HF₂⁻ with NH₄⁺", "ωB97M-V": 128.1, "PBE0-D3(BJ)": 130.2, "r²SCAN-D4": 126.1, "LC-ωPBE-D3(BJ)": 147.1, "ωB97M-V in C-PCM": 140.8}, {"member": "water, helped by H₃PO₄", "ωB97M-V": 144.3, "PBE0-D3(BJ)": 141.3, "r²SCAN-D4": 140.1, "LC-ωPBE-D3(BJ)": 155.4, "ωB97M-V in C-PCM": 163.1}, {"member": "water, helped by NH₃", "ωB97M-V": 118.0, "PBE0-D3(BJ)": 108.9, "r²SCAN-D4": 94.4, "LC-ωPBE-D3(BJ)": 119.8, "ωB97M-V in C-PCM": 119.2}, {"member": "OH⁻ with N(CH₃)₄⁺", "ωB97M-V": 73.4, "PBE0-D3(BJ)": 74.2, "r²SCAN-D4": 74.1, "LC-ωPBE-D3(BJ)": 82.1, "ωB97M-V in C-PCM": 76.4}, {"member": "NH₂O⁻", "ωB97M-V": 87.0, "PBE0-D3(BJ)": 87.1, "r²SCAN-D4": 71.8, "LC-ωPBE-D3(BJ)": 97.8, "ωB97M-V in C-PCM": 76.3}, {"member": "H₂O₂, as an oxidant", "ωB97M-V": 151.2, "PBE0-D3(BJ)": 143.2, "LC-ωPBE-D3(BJ)": 174.7, "ωB97M-V in C-PCM": 156.7}, {"member": "HO₂⁻, as an oxidant", "ωB97M-V": 93.6, "PBE0-D3(BJ)": 82.2, "r²SCAN-D4": 49.2, "LC-ωPBE-D3(BJ)": 121.4, "ωB97M-V in C-PCM": 78.9}, {"member": "peracetic acid, as an oxidant", "ωB97M-V": 119.4, "PBE0-D3(BJ)": 107.1, "r²SCAN-D4": 79.6, "LC-ωPBE-D3(BJ)": 140.2, "ωB97M-V in C-PCM": 123.7}, {"member": "H₂O₂ with HF, as an oxidant", "ωB97M-V": 137.1, "PBE0-D3(BJ)": 128.3, "LC-ωPBE-D3(BJ)": 157.0, "ωB97M-V in C-PCM": 148.8}, {"member": "H₂O₂ with F⁻, as an oxidant", "ωB97M-V": 146.0, "PBE0-D3(BJ)": 128.0, "r²SCAN-D4": 97.8, "LC-ωPBE-D3(BJ)": 171.4, "ωB97M-V in C-PCM": 126.0}, {"member": "H₂O₂ with NH₃, as an oxidant", "ωB97M-V": 108.3, "PBE0-D3(BJ)": 95.0, "r²SCAN-D4": 65.5, "LC-ωPBE-D3(BJ)": 129.0, "ωB97M-V in C-PCM": 110.6}, {"member": "H₂O₂ with HCl, as an oxidant", "ωB97M-V": 128.2, "PBE0-D3(BJ)": 127.3, "LC-ωPBE-D3(BJ)": 143.8, "ωB97M-V in C-PCM": 127.5}, {"member": "peracetic acid with HF, as an oxidant", "ωB97M-V": 100.9, "PBE0-D3(BJ)": 90.2, "r²SCAN-D4": 62.8, "LC-ωPBE-D3(BJ)": 123.0, "ωB97M-V in C-PCM": 117.1}, {"member": "H₂SO₅, as an oxidant", "ωB97M-V": 107.7, "PBE0-D3(BJ)": 84.5, "r²SCAN-D4": 53.7, "LC-ωPBE-D3(BJ)": 129.1, "ωB97M-V in C-PCM": 117.9}, {"member": "ClO⁻, as an oxidant", "ωB97M-V": 90.0, "PBE0-D3(BJ)": 81.4, "r²SCAN-D4": 60.6, "LC-ωPBE-D3(BJ)": 113.3, "ωB97M-V in C-PCM": 84.1}]}, {"quantity": "the free energy of the whole reaction with the neutral reagent, between separate molecules with no explicit water at 25 °C, in kJ/mol", "methods_and_checks": ["Each cluster is a free molecule, whose name gives the bond that breaks after a dash, or as atoms 1 and 2 of its SMILES, and one step's rate isn't a film's etch rate. The functionals' values are def2-TZVPD single points by PySCF 2.15.1, in SMD water unless another continuum is named, on B3LYP-D4's structures, which a learned potential proposed, and with B3LYP-D4's vibrations. Any CCSD(T) is Psi4 1.11's DLPNO, with MP2's correction to the basis limit and ωB97M-V's solvation. The separate reactants are the cluster alone, and the etchant with its waters, each at 1 mol/L but for water, which is pure.", "Against eight measured equilibria, ωB97M-V's net reactions are 28 kJ/mol (109%) too favourable for the four in which HF replaces a borate's OH, and 6 (47%) off on average for the rest.", {"for": ["HF"], "about": "Against the NBS tables (Wagman et al., J. Phys. Chem. Ref. Data 11, Suppl. 2, 1982), ωB97M-V in SMD hydrates a lone HF 14 kJ/mol (43%) too weakly, and a water 4 kJ/mol (16%) too strongly, which by itself makes the side with HF too high."}], "members": [{"member": "water", "ωB97M-V": -13.0, "PBE0-D3(BJ)": 0.5, "r²SCAN-D4": -11.3, "LC-ωPBE-D3(BJ)": -7.6, "CCSD(T)": -5.7, "ωB97M-V in C-PCM": -12.5}, {"member": "HF", "ωB97M-V": -46.5, "PBE0-D3(BJ)": -30.5, "r²SCAN-D4": -45.5, "LC-ωPBE-D3(BJ)": -39.6, "CCSD(T)": -34.5, "ωB97M-V in C-PCM": -42.4}, {"member": "H₂O₂, as an oxidant", "ωB97M-V": -363.9, "PBE0-D3(BJ)": -346.2, "r²SCAN-D4": -357.1, "LC-ωPBE-D3(BJ)": -361.5, "CCSD(T)": -368.8, "ωB97M-V in C-PCM": -358.4}, {"member": "peracetic acid, as an oxidant", "ωB97M-V": -367.2, "PBE0-D3(BJ)": -347.2, "r²SCAN-D4": -351.0, "LC-ωPBE-D3(BJ)": -365.9, "CCSD(T)": -369.4, "ωB97M-V in C-PCM": -359.8}, {"member": "H₂SO₅, as an oxidant", "ωB97M-V": -386.1, "PBE0-D3(BJ)": -368.3, "r²SCAN-D4": -371.7, "LC-ωPBE-D3(BJ)": -387.2, "CCSD(T)": -388.6, "ωB97M-V in C-PCM": -379.7}], "agreement": {"margin": 4.0, "all methods": {"on_each_member's_sign": {"agree": 4, "disagree": 0, "too_close_to_tell": 1}, "on_each_pair's_order": {"agree": 9, "disagree": 1}}, "PBE0-D3(BJ) against ωB97M-V": {"on_each_member's_sign": {"agree": 4, "disagree": 0, "too_close_to_tell": 1}, "on_each_pair's_order": {"agree": 9, "disagree": 0, "too_close_to_tell": 1}, "mean_difference": 17.0, "mean_absolute_difference_as_percent_of_the_mean_size": 7.2, "mean_absolute_difference_in_changes_between_members_as_percent_of_their_mean_size": 1.4}, "r²SCAN-D4 against ωB97M-V": {"on_each_member's_sign": {"agree": 5, "disagree": 0}, "on_each_pair's_order": {"agree": 9, "disagree": 0, "too_close_to_tell": 1}, "mean_difference": 8.02, "mean_absolute_difference_as_percent_of_the_mean_size": 3.4, "mean_absolute_difference_in_changes_between_members_as_percent_of_their_mean_size": 4.0}, "LC-ωPBE-D3(BJ) against ωB97M-V": {"on_each_member's_sign": {"agree": 5, "disagree": 0}, "on_each_pair's_order": {"agree": 9, "disagree": 0, "too_close_to_tell": 1}, "mean_difference": 2.98, "mean_absolute_difference_as_percent_of_the_mean_size": 1.5, "mean_absolute_difference_in_changes_between_members_as_percent_of_their_mean_size": 1.9}, "CCSD(T) against ωB97M-V": {"on_each_member's_sign": {"agree": 5, "disagree": 0}, "on_each_pair's_order": {"agree": 9, "disagree": 0, "too_close_to_tell": 1}, "mean_difference": 1.94, "mean_absolute_difference_as_percent_of_the_mean_size": 2.5, "mean_absolute_difference_in_changes_between_members_as_percent_of_their_mean_size": 4.1}, "ωB97M-V in C-PCM against ωB97M-V": {"on_each_member's_sign": {"agree": 5, "disagree": 0}, "on_each_pair's_order": {"agree": 9, "disagree": 0, "too_close_to_tell": 1}, "mean_difference": 4.78, "mean_absolute_difference_as_percent_of_the_mean_size": 2.0, "mean_absolute_difference_in_changes_between_members_as_percent_of_their_mean_size": 1.5}}}]}